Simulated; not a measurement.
{"formula": "CaRh3", "space_group": "C2/m", "property": "relaxed structure and formation energy", "method": {"name": "r²SCAN", "program": "dft", "known_error": "On alloys and other crystals with few anions or none in our tests, it missed measured formation enthalpies by 0.05 eV per atom and volumes by 1.5% on average. Its competing phases and elements may have used any of our builds. Put on one zero, their energies agreed within 0.13 meV per atom in nine of ten, but about one magnetic run in fifty ended in another state."}, "notes": ["A learned potential took the relaxation's first steps, and DFT finished it. No distortion of lower symmetry was looked for, except any that an order of spins or orbitals brings, so the crystal may be unstable against one.", "The hull is built from a list of measured and predicted phases of these elements, in the same method. Most of those were relaxed by a learned potential and then loosely by DFT, which in a few left the potential's cell as it was.", "In our tests the cohesive energies of 22 transition metals missed by 0.4 eV per atom on average, and a compound carries its elements' errors in proportion.", "The states at the Fermi level are averaged over about 0.1 eV.", "A label such as Ca1 counts that element's sites, in the structure's order.", "The formation energy is relative to fcc Ca and fcc Rh.", "Our list of phases has no other structure of this formula, so none was compared.", "This is the lowest state found from nine collinear starts."], "structure": {"cell": {"a": 9.082, "b": 5.273, "c": 9.164, "beta": 109.79}, "sites": [["Ca", "2a", 0, 0, 0], ["Ca", "4i", 0.14, 0, 0.419], ["Rh", "2d", 0, 0.5, 0.5], ["Rh", "4i", 0.3429, 0, 0.9986], ["Rh", "4i", 0.4148, 0, 0.7486], ["Rh", "8j", 0.1681, 0.2521, 0.7593]], "relaxed_in": "r²SCAN", "before_relaxation": {"source": "a calculated one from the Alexandria database", "space_group": "C2/m", "cell": {"a": 9.17, "b": 5.323, "c": 9.25, "beta": 109.79}, "sites": [["Ca", "2a", 0, 0, 0], ["Ca", "4i", 0.14, 0, 0.419], ["Rh", "2d", 0, 0.5, 0.5], ["Rh", "4i", 0.3434, 0, 0.9999], ["Rh", "4i", 0.414, 0, 0.7478], ["Rh", "8j", 0.1683, 0.2514, 0.758]]}}, "values": {"formation_energy_eV_per_atom": -0.285, "energy_above_hull_meV_per_atom": 51, "cohesive_energy_eV_per_atom": 4.89, "band_gap_eV": 0.0, "states_at_fermi_level_per_eV_per_atom": 1.07, "unenhanced_sommerfeld_coefficient_mJ_per_K2_per_mol_of_atoms": 2.52, "density_g_per_cm3": 8.42, "volume_Å3_per_atom": 17.21, "magnetic_order": "none", "dimensions_of_bonding": 3, "is_polar": false, "nearest_neighbours_Å": {"Rh–Rh": 2.59, "Ca–Rh": 3.0}, "neighbours": {"Ca1": "18 Rh at 3.00 to 3.41 Å and 2 Ca at 3.61 Å", "Ca2": "12 Rh at 3.01 to 3.32 Å and 4 Ca (2 at 3.34, 1 at 3.35 and 1 at 3.61 Å)", "Rh1": "6 Rh (2 at 2.64 and 4 at 2.69 Å) and 6 Ca (2 at 3.10 and 4 at 3.12 Å) [icosahedron]", "Rh2": "9 Rh at 2.59 to 3.14 Å and 3 Ca (2 at 3.00 and 1 at 3.12 Å)", "Rh3": "7 Rh at 2.59 to 2.64 Å and 5 Ca (2 at 3.01, 1 at 3.20 and 2 at 3.41 Å) [icosahedron]", "Rh4": "7 Rh at 2.60 to 2.69 Å and 5 Ca at 3.03 to 3.35 Å [icosahedron]"}, "lowest_mixture_of_other_formulas": [{"formula": "CaRh2", "space_group": "P6_3/mmc", "share_of_atoms": 0.75, "formation_energy_eV_per_atom": -0.448, "structure_is_by_analogy": true}, {"formula": "Rh", "share_of_atoms": 0.25}], "energy_above_that_mixture_meV_per_atom": 51}, "notes_on_the_results": {"notes": ["The relaxed crystal is itself among the listed phases, one from Alexandria."]}, "run_times": {"relaxation_and_ground_state": ["The learned potential PET-MAD, first guess at the structure, which DFT may not use (12 atoms): 19 s on 4 vCPUs (AMD EPYC).", "r²SCAN single point, 3 runs (12 atoms): from 17 s (160 k-points, light settings) to 22 s (192 k-points, light settings) on 4 vCPUs, summing to 59 s.", "r²SCAN single point, 15 runs (spin-polarised, light settings): from 7 s (12 atoms, 160 k-points) to 32 s (24 atoms, 96 k-points) on 16 vCPUs (AMD EPYC), summing to 4.5 min.", "r²SCAN relaxation, 6 runs (12 atoms): from 15 s (192 k-points, 8 steps) to 82 s (500 k-points, spin-polarised, 3 steps) on 16 vCPUs (AMD EPYC), summing to 4.4 min.", "r²SCAN single point with band energies (12 atoms, 256 k-points, bands at 315 k-points): 20 s on 16 vCPUs (AMD EPYC).", "Together these used 2.6 vCPU-hours."]}}